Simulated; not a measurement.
{"formula": "NbNi4Pt", "space_group": "F-43m", "property": "optical response and colour of a metal", "method": {"name": "r²SCAN", "program": "dft", "known_error": "In our tests on 21 metals, its reflectance near 633 nm missed the measured one by 4 percentage points in the median, but by 19 to 28 in copper, TiN and AuAl₂, and in an earlier test by 38 in VN."}, "notes": ["The spectrum is that of independent particles, without local fields or spin–orbit coupling. The free electrons' damping isn't calculated, but taken as 0.1 eV. The transitions between bands are smeared by 0.1 eV, and their lifetimes, which would smooth peaks and dips, are left out.", "A reflectance is a flat surface's at normal incidence, and the colour is that of its mirror reflection in daylight. They and ε are means over polarisations. The film is free-standing and has that mean ε, and the sunlight is AM1.5G. The sphere is far smaller than the wavelength, and a value for a range is a mean over photon energy.", "These are the figures of the magnetic order that is given, and can change much with that order. The plasma energy and colour can be far off if the moments are false.", "The lowest plasmon is taken as the first energy at which ε₁ rises through zero with an ε₂ under 2, or under 5 if that zero is sharp."], "caution": "The crystal's structure or ground state is in some doubt; see the notes after the results.", "values": {"unscreened_plasma_energy_of_free_electrons_eV": 3.19, "lowest_plasmon_eV": null, "interband_onset_eV": null, "reflectance_percent": {"450 nm": 63, "550 nm": 62, "633 nm": 63, "650 nm": 63}, "permittivity_at_633_nm": {"ε1": -3.1, "ε2": 33}, "interband_ε2": {"0.5 eV": 71, "0.75 eV": 92, "1 eV": 74, "1.25 eV": 51, "1.5 eV": 45, "2 eV": 32, "3 eV": 18, "5 eV": 7.5}, "plasmonic_quality_−ε1/ε2_at_633_nm": 0.09, "colour_CIELAB": {"L*": 83, "a*": 1, "b*": 0, "C*": 1}, "sunlight_absorbed_by_an_opaque_piece_percent": 34, "daylight_through_a_10_nm_film_percent": 14, "absorption_of_a_small_sphere_in_water_um2_per_um3": {"400 to 700 nm": 10, "700 to 1350 nm": 3.1}, "mean_interband_ε2_from_800_to_2500_nm": 68}, "structure": {"cell": {"a": 6.633}, "sites": [["Nb", "4a", 0, 0, 0], ["Ni", "16e", 0.6248, 0.6248, 0.6248], ["Pt", "4c", 0.25, 0.25, 0.25]], "relaxed_in": "r²SCAN", "starting_structure": "a calculated one from the Alexandria database"}, "ground_state": {"method": "r²SCAN", "program": "dft", "energy_above_hull_meV_per_atom": 0, "magnetic_order": "ferromagnetic"}, "notes_on_the_results": {"notes": ["The mean ε₁ first rises through zero at 0.30 eV, but with an ε₂ of 96 that is too damped to count as a plasmon. The mean ε has no plasmon up to 24 eV.", "Up to 8 eV, the mean ε₂ of the transitions between bands has a local peak of 93 at 0.8 eV. It is already over 1 at 0.3 eV, the lowest energy that is looked at, so no onset is given.", "The absorption of a small sphere of it in water has no strong, clear peak between 0.5 and 5 eV, but rises to 68 μm² per μm³ by 5 eV. The sphere's plasmon needs ε₁ near −3.5 and a small ε₂.", "The remaining notes are on the crystal's structure and ground state.", "DFT often gives a metal weak moments that the real one lacks, so this one's may not be real."]}, "run_times": {"this_property": ["r²SCAN single point with independent-particle optics (6 atoms, 12×12×12 k-mesh, 108 bands, k·p interpolation between the k-points, spin-polarised): 1.9 min on 4 vCPUs (AMD EPYC)."]}}